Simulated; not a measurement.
{"formula": "MnPd2Au2", "space_group": "C2/m", "property": "magnetic ground state among collinear orders", "method": {"name": "r²SCAN", "program": "dft", "known_error": "On metals of V to Ni other than oxides and halides in our tests, it told rightly whether a magnet has a net moment or is an antiferromagnet in 82 of 96, made strong magnets' net moments 14% too large on average, and gave moments to 13 of 22 that have no magnetic order. Its competing phases and elements may have used any of our builds. Put on one zero, their energies agreed within 0.13 meV per atom in nine of ten, but about one magnetic run in fifty ended in another state."}, "notes": ["The moments are spins alone, and a site's is that within a sphere whose radius is about 0.4 of its atom's shortest bond.", "A label such as Pd1 counts that element's sites, in the structure's order.", "The values with spin–orbit coupling rest on a further run, with no atom moved and the spins started along c. All the others leave it out.", "Plain r²SCAN's moments in the antiferromagnetic metals that we tested were about right where the measured ones are large, but 1 to 2 μB too high where those are about 2 μB or less. Plain r²SCAN also gives moments, small or large, to many metals that have no magnetic order."], "caution": "Some of these results are doubtful; see the notes after them.", "structure": {"cell": {"a": 8.941, "b": 3.967, "c": 8.992, "beta": 90.35}, "sites": [["Mn", "4i", 0.2456, 0, 0.2449], ["Pd", "4i", 0.3498, 0, 0.9482], ["Pd", "4i", 0.4503, 0, 0.6527], ["Au", "4i", 0.0532, 0, 0.8506], ["Au", "4i", 0.1508, 0, 0.5503]], "relaxed_in": "r²SCAN", "starting_structure": "a calculated one from the Alexandria database"}, "values": {"magnetic_order": "antiferromagnetic", "kind_of_order_is_decided_in_this_method": true, "net_moment_μB_per_formula_unit": 0.0, "site_moments_μB": {"Mn": [4.26, -4.26], "Pd1": [0.11, -0.11], "Au2": [0.04, -0.04]}, "with_spin_orbit": {"sizes_of_spin_moments_μB": {"Mn": 4.25}}, "without_it_on_the_same_k_points": {"sizes_of_spin_moments_μB": {"Mn": 4.26}}, "list_of_orders": [{"order": "spins opposed in none of the Mn–Mn pairs at 3.96 Å, none at 4.84 Å, all at 4.90 Å and all at 5.00 Å", "energy_meV_per_magnetic_atom": -47}, {"order": "the ground state's order (spins opposed in none of the Mn–Mn pairs at 3.96 Å, none at 4.84 Å, all at 4.90 Å and none at 5.00 Å)", "energy_meV_per_magnetic_atom": -46}, {"order": "spins opposed in none of the Mn–Mn pairs at 3.96 Å, all at 4.84 Å, all at 4.90 Å and none at 5.00 Å", "energy_meV_per_magnetic_atom": -45}, {"order": "spins opposed in none of the Mn–Mn pairs at 3.96 Å, all at 4.84 Å, none at 4.90 Å and all at 5.00 Å", "energy_meV_per_magnetic_atom": -44}, {"order": "spins opposed in all of the Mn–Mn pairs at 3.96 Å, half at 4.84 Å, half at 4.90 Å and half at 5.00 Å", "energy_meV_per_magnetic_atom": -8.0}, {"order": "parallel spins", "energy_meV_per_magnetic_atom": 0}]}, "ground_state": {"method": "r²SCAN", "program": "dft", "energy_above_hull_meV_per_atom": 30}, "notes_on_the_results": {"notes": ["By their coarse meshes of k-points, the list's energies can be several meV off.", "Spins are parallel out to 4.83 Å, and opposed in all of the Mn–Mn pairs at 4.89 Å and in none at 5.00 Å. The spins form alternating (100) layers, 4.5 Å apart.", "This is the lowest state found from 12 collinear starts. The list's distances and energies, per Mn, are from rougher runs with fewer k-points, on the structure relaxed from parallel spins. With the two compared states relaxed and with the full k-points, this state lies 40 meV per Mn below parallel spins. The list leaves out further states, from −42 up."]}}